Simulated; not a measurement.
{"formula": "Ba2AgGa", "space_group": "P4/mmm", "property": "optical response and colour of a metal", "method": {"name": "r²SCAN", "program": "dft", "known_error": "In our tests on 21 metals, its reflectance near 633 nm missed the measured one by 4 percentage points in the median, but by 19 to 28 in copper, TiN and AuAl₂, and in an earlier test by 38 in VN."}, "notes": ["The spectrum is that of independent particles, without local fields or spin–orbit coupling. The free electrons' damping isn't calculated, but taken as 0.1 eV. The transitions between bands are smeared by 0.1 eV, and their lifetimes, which would smooth peaks and dips, are left out.", "A reflectance is a flat surface's at normal incidence, and the colour is that of its mirror reflection in daylight. They and ε are means over polarisations. The film is free-standing and has that mean ε, and the sunlight is AM1.5G. The sphere is far smaller than the wavelength, and a value for a range is a mean over photon energy. The dip is the lowest clear local minimum from 390 to 750 nm, and its place is only rough.", "r²SCAN puts the filled d bands of Ag too high, so any transitions from them begin too low, in a true metal by some tenths of an eV.", "The lowest plasmon is taken as the first energy at which ε₁ rises through zero with an ε₂ under 2, or under 5 if that zero is sharp. The strongest peak of energy loss can lie far higher. Over 8 eV ε₁ often grazes zero, so the plasmon can be many eV wide, and another zero could have counted. Its energy hasn't been tested against measurement."], "values": {"unscreened_plasma_energy_of_free_electrons_eV": 3.65, "least_unscreened_plasma_energy_over_polarisations_eV": 3.53, "polarisation_of_plasmon_and_onset": "none, as they are those of the mean ε", "lowest_plasmon_eV": 9.07, "interband_onset_eV": null, "reflectance_percent": {"450 nm": 53, "550 nm": 40, "633 nm": 49, "650 nm": 52}, "permittivity_at_633_nm": {"ε1": -3.2, "ε2": 7.3}, "dip_in_reflectance": {"wavelength_nm": 540, "reflectance_percent": 40}, "interband_ε2": {"0.5 eV": 40, "0.75 eV": 58, "1 eV": 35, "1.25 eV": 17, "1.5 eV": 14, "2 eV": 7.3, "3 eV": 6.6, "5 eV": 4.3}, "plasmonic_quality_−ε1/ε2_at_633_nm": 0.44, "colour_CIELAB": {"L*": 72, "a*": 9, "b*": -9, "C*": 13}, "sunlight_absorbed_by_an_opaque_piece_percent": 40, "daylight_through_a_10_nm_film_percent": 45, "width_of_hyperbolic_range_eV": 0.0, "absorption_of_a_small_sphere_in_water_um2_per_um3": {"400 to 700 nm": 31, "700 to 1350 nm": 7.2}, "mean_interband_ε2_from_800_to_2500_nm": 33}, "structure": {"cell": {"a": 5.847, "c": 3.97}, "sites": [["Ba", "2e", 0, 0.5, 0.5], ["Ag", "1a", 0, 0, 0], ["Ga", "1c", 0.5, 0.5, 0]], "relaxed_in": "r²SCAN", "starting_structure": "a calculated one from the Alexandria database"}, "ground_state": {"method": "r²SCAN", "program": "dft", "energy_above_hull_meV_per_atom": 77, "magnetic_order": "none"}, "notes_on_the_results": {"notes": ["The free electrons' plasma energy is 3.65 eV (3.5 across c and 3.9 along c). The mean ε₁ first rises through zero at 0.63 eV, but with an ε₂ of 50 that is too damped to count as a plasmon. The lowest zero that is sharp, or has little loss, is the plasmon at 9.07 eV.", "Up to 8 eV, the mean ε₂ of the transitions between bands has local peaks of 61 at 0.8 eV, 11 at 2.6 eV and 5.1 at 4.4 eV. It is already over 1 at 0.3 eV, the lowest energy that is looked at, so no onset is given. A clear window, in which it stays under 1 just above the plasmon, is looked for only where the plasmon lies under 5 eV.", "At 633 nm, depending on the polarisation, it reflects 52% across c and 43% along c, a contrast of 9 points.", "Between 0.5 and 5 eV, a small sphere of it in water absorbs with its most prominent peak at 3.39 eV, where its cross-section for each volume is 76 μm² per μm³ and ε is −2.5 + 4.1i for the polarisation that absorbs most. By 5 eV that cross-section has risen further, to 112. The sphere's plasmon needs ε₁ near −3.5 and a small ε₂.", "From 4.20 eV to 4.41 eV, ε₁ is negative for one polarisation and positive for another, and that is the widest of several such stretches. But to count as hyperbolic it has to be larger in size than ε₂ in both, and no such range is 0.05 eV wide. Within that stretch it comes nearest at 4.32 eV, where ε is 0.13 + 4.6i across c and −1.0 + 5.5i along c."]}, "run_times": {"this_property": ["r²SCAN single point with independent-particle optics (4 atoms, 432 k-points, 75 bands, k·p interpolation between the k-points): 44 s on 4 vCPUs (Intel Xeon)."]}}